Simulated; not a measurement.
{"title": "The residual resistivity of Al3Zr (D023) with vacancies on sites of Zr, 5.8 for each 100 of all its sites, which is 23% of its Zr sites", "composition, at.%": {"Zr": 20.4, "Al": 79.6}, "the perfect crystal": "Al3Zr (D023), I4/mmm (139)", "series": ["The residual resistivity of Al3Zr (D023) with vacancies on sites of Zr", "The residual resistivity of Al3Zr (D023) with defects, about 6 for each 100 of all the crystal's sites", "The residual resistivity of aluminides with vacancies on sites of the other element, about 6 for each 100 of all the crystal's sites"], "method": "The Kubo–Greenwood formula, summed by our own script on the levels and velocities of plane-wave PAW DFT in VASP 6.6.1, in r²SCAN, PBEsol and LDA, all on structures that PBEsol relaxed at 400 eV on 2×2×2 k-points. Each method has one self-consistent run on each cell, on 8 other inequivalent k-points, at 400 eV, with a Gaussian smearing of 0.1 eV and the PBE PAW datasets Al and Zr_sv. The runs have no spin, and no moments were tried. A periodic cell conducts perfectly by itself, so each one's conductivity, as a mean over directions, was summed with an added scattering rate η of 0.1 to 0.5 eV (a Lorentzian's half width), and fitted to 1/(ρ + aη) + cη. The result is the cells' mean ρ, and the extrapolation is our own. The atoms are at rest, so it leaves out phonons, as well as grain boundaries, surfaces, spin–orbit coupling and localisation beyond the cell.", "structures found by": "Three supercells of different shapes each had 52 Zr and 156 Al sites. In each, 12 random Zr atoms were taken out. Each cell was shaken and relaxed on the learned potential PET-MAD, and PBEsol then relaxed its atoms and its cell. The disorder is frozen in, and wasn't annealed. We didn't calculate whether the crystal would hold so much, or would hold it in this form, so a real film may instead have other defects, clusters or a second phase.", "our tests": "We compared about 680 of our results with about 3 defects for each 100 sites, in PBEsol, with the dilute limit by another method and program, which they needn't match exactly. In hosts with ample carriers, about 530 defects with no spin gave a median of 0.99 times that limit, with four fifths between 0.78 and 1.22 times, and all between 0.3 and 2.5. Another 70 weak scatterers, whose limit is under 5 µΩ·cm, gave 0.8 to 2.3 times, and 34 that were run with spin 0.2 to 1.9. In semimetals and other hosts with few carriers, 46 gave 0.1 to 3.3 times. That leaves out the cases that we call unresolved and ten whose guests lay in another place, and no larger amount was compared. The functionals share these errors, so their spread is no bound on them.", "lab check": "This method narrowly passed its lab check on crystals. r²SCAN (or PBEsol, for three with moments) was off by a factor of 1.32 on average, where our limit for passing is 1.35, against the measured residual resistivities of 21 crystals with 2 to 26% of vacancies or solutes. It gave 0.6 to 1.3 times the measured value, but 3.5 times for one nitride whose perfect crystal is unstable. It put in the right order all ten pairs that differ only in amount, and whose measured values differ by over 20%. None had interstitials or exchanged atoms, and none was of NiAl, TiN, Ru, Mo, Rh or Ir.", "results": {"r²SCAN": {"the residual resistivity, in µΩ·cm": 145, "the same from each cell alone, µΩ·cm": [135, 156, 145], "the same from η of 0.2 to 0.6 eV, µΩ·cm": 151, "the same for the perfect crystal, which should give zero, µΩ·cm": 1.9, "states at the Fermi level, per eV and atom": 0.31, "the perfect crystal's states there": 0.24}, "PBEsol": {"the residual resistivity, in µΩ·cm": 145, "the same from each cell alone, µΩ·cm": [137, 154, 145], "the same from η of 0.2 to 0.6 eV, µΩ·cm": 150, "the same for the perfect crystal, which should give zero, µΩ·cm": 2.5, "states at the Fermi level, per eV and atom": 0.34, "the perfect crystal's states there": 0.26}, "LDA": {"the residual resistivity, in µΩ·cm": 145, "the same from each cell alone, µΩ·cm": [138, 154, 145], "the same from η of 0.2 to 0.6 eV, µΩ·cm": 150, "the same for the perfect crystal, which should give zero, µΩ·cm": 2.5, "states at the Fermi level, per eV and atom": 0.34, "the perfect crystal's states there": 0.26}}, "the methods' range, as % of their mean": 0, "the resistivity over the number of defects for each 100 of all the sites, µΩ·cm": {"r²SCAN": 25, "PBEsol": 25, "LDA": 25}, "each element's rough share of the states at the Fermi level within the atoms' spheres, in r²SCAN, %": {"Zr": 63, "Al": 37}, "the relaxed cells, in PBEsol": {"density, g/cm³": 3.76, "the perfect crystal's density, g/cm³": 4.19, "swelling over the perfect crystal with as many sites, % by volume (unsure by 0.5 points or more)": -2.1, "the largest principal strain of any cell against the perfect crystal, at equal volumes, % (unsure by up to 2 points)": 0.8, "rms move of the atoms from their sites, Å": 0.09, "shortest and typical distance from an atom of the first element to the nearest of the second, Å": {"Zr–Zr": [3.85, 3.93], "Zr–Al": [2.77, 2.8], "Al–Al": [2.65, 2.78]}}, "the first cell": {"vectors, Å": [[-7.944, -11.896, -0.01], [11.911, -7.927, -0.004], [0.003, 0.012, 16.972]], "atoms, Å": [["Al", 2.03, -15.89, 0.02], ["Al", 0.01, -13.86, 0.01], ["Al", 1.95, -15.91, 4.21], ["Al", 0.01, -13.9, 4.19], ["Al", 0.01, -15.65, 6.35], ["Al", -0.01, -15.82, 10.58], ["Al", 4.0, -17.81, 8.41], ["Al", 1.96, -15.76, 8.37], ["Al", 3.97, -17.8, 12.75], ["Al", 1.98, -15.86, 12.75], ["Al", 2.12, -17.96, 14.9], ["Al", 2.11, -17.97, 2.1], ["Al", 5.95, -15.84, 0.02], ["Al", 4.0, -13.78, 0.07], ["Al", 5.97, -15.83, 4.2], ["Al", 3.98, -13.87, 4.2], ["Al", 3.96, -15.84, 6.3], ["Al", 3.98, -15.85, 10.58], ["Al", -2.01, -11.86, 16.93], ["Al", -4.02, -9.99, 16.9], ["Al", -1.96, -11.88, 4.28], ["Al", -3.94, -9.9, 4.25], ["Al", -3.95, -11.89, 6.34], ["Al", -3.96, -11.88, 10.64], ["Al", 0.01, -13.86, 8.44], ["Al", -1.91, -11.96, 8.41], ["Al", 0.0, -13.88, 12.74], ["Al", -1.94, -11.88, 12.73], ["Al", -2.07, -13.76, 14.87], ["Al", -1.99, -13.88, 2.16], ["Al", 2.06, -11.83, 0.09], ["Al", 0.01, -9.83, 16.92], ["Al", 1.95, -11.86, 4.21], ["Al", -0.02, -9.91, 4.22], ["Al", 0.0, -12.09, 6.35], ["Al", 0.12, -11.81, 10.63], ["Al", 3.93, -13.87, 8.41], ["Al", 1.95, -11.95, 8.41], ["Al", 3.98, -13.89, 12.72], ["Al", 2.0, -11.92, 12.73], ["Al", 2.0, -13.88, 14.85], ["Al", 2.08, -13.79, 2.15], ["Al", 5.94, -11.86, 0.03], ["Al", 3.98, -9.95, 0.08], ["Al", 5.96, -11.88, 4.22], ["Al", 3.97, -9.89, 4.2], ["Al", 3.84, -12.0, 6.27], ["Al", 3.85, -11.8, 10.59], ["Al", 7.93, -13.88, 8.48], ["Al", 5.92, -11.89, 8.46], ["Al", 7.93, -13.88, 12.75], ["Al", 5.91, -11.9, 12.7], ["Al", 6.05, -13.71, 14.89], ["Al", 6.0, -13.7, 2.12], ["Al", -2.04, -3.96, 16.96], ["Al", 7.95, -10.03, 0.02], ["Al", -1.97, -3.97, 4.2], ["Al", 7.96, -9.91, 4.17], ["Al", 7.96, -11.87, 6.27], ["Al", 7.95, -11.89, 10.66], ["Al", -3.99, -9.92, 8.44], ["Al", 5.96, -15.89, 8.42], ["Al", -3.98, -9.89, 12.77], ["Al", 5.94, -15.83, 12.74], ["Al", -6.0, -10.11, 14.88], ["Al", -6.07, -10.05, 2.14], ["Al", -2.0, -7.9, 16.91], ["Al", 7.91, -13.76, 0.04], ["Al", -1.98, -7.92, 4.24], ["Al", -3.95, -5.99, 4.22], ["Al", -4.07, -8.04, 6.36], ["Al", -3.98, -7.94, 10.65], ["Al", 0.07, -9.94, 8.53], ["Al", -1.98, -7.96, 8.5], ["Al", 0.0, -9.88, 12.76], ["Al", -2.0, -7.91, 12.76], ["Al", -2.01, -9.89, 14.83], ["Al", -1.98, -9.9, 2.12], ["Al", 2.04, -7.98, 0.03], ["Al", -0.02, -5.98, 16.9], ["Al", 1.95, -7.92, 4.2], ["Al", -0.01, -5.93, 4.21], ["Al", 0.01, -7.93, 6.35], ["Al", 0.11, -8.03, 10.65], ["Al", 3.89, -9.93, 8.49], ["Al", 2.0, -7.98, 8.52], ["Al", 4.01, -9.89, 12.75], ["Al", 2.02, -7.92, 12.72], ["Al", 1.91, -9.78, 14.82], ["Al", 2.13, -9.89, 2.1], ["Al", 5.89, -8.0, 0.09], ["Al", 3.96, -6.0, 0.02], ["Al", 5.97, -7.92, 4.2], ["Al", 3.95, -5.91, 4.24], ["Al", 3.96, -7.93, 6.29], ["Al", 3.89, -8.02, 10.6], ["Al", 7.94, -9.91, 8.46], ["Al", 5.94, -7.93, 8.47], ["Al", 7.94, -9.89, 12.76], ["Al", 5.96, -7.9, 12.71], ["Al", 6.08, -10.06, 14.88], ["Al", 5.94, -10.05, 2.08], ["Al", 10.0, -7.96, 0.01], ["Al", 7.95, -5.99, 0.02], ["Al", 9.91, -7.94, 4.21], ["Al", 7.94, -5.94, 4.22], ["Al", 7.93, -7.93, 6.28], ["Al", 7.93, -7.91, 10.63], ["Al", 0.01, -1.96, 8.49], ["Al", 9.93, -7.9, 8.47], ["Al", 0.0, -1.99, 12.78], ["Al", 9.9, -7.91, 12.76], ["Al", 9.92, -9.92, 14.95], ["Al", 9.92, -9.94, 2.01], ["Al", 0.02, -5.96, 8.5], ["Al", -1.97, -3.97, 8.49], ["Al", -0.01, -5.95, 12.74], ["Al", -1.99, -3.96, 12.78], ["Al", -2.07, -5.89, 14.88], ["Al", -2.12, -5.83, 2.04], ["Al", 1.96, -3.94, 16.96], ["Al", -0.01, -1.89, 16.96], ["Al", 1.97, -3.97, 4.23], ["Al", -0.02, -1.99, 4.21], ["Al", 0.0, -3.97, 6.32], ["Al", 0.0, -3.96, 10.67], ["Al", 3.98, -5.93, 8.48], ["Al", 2.0, -3.94, 8.48], ["Al", 4.0, -5.93, 12.73], ["Al", 2.0, -3.96, 12.76], ["Al", 1.92, -6.05, 14.83], ["Al", 2.06, -6.04, 2.09], ["Al", 5.93, -3.95, 0.01], ["Al", -4.01, -13.75, 16.9], ["Al", 5.97, -4.01, 4.22], ["Al", -4.0, -13.89, 4.22], ["Al", 4.08, -3.83, 6.34], ["Al", 3.98, -3.94, 10.62], ["Al", 7.93, -5.9, 8.46], ["Al", -1.96, -15.75, 8.4], ["Al", 7.95, -5.93, 12.75], ["Al", -1.98, -15.84, 12.74], ["Al", 5.94, -5.93, 14.88], ["Al", 5.85, -6.04, 2.12], ["Al", -6.03, -11.9, 0.03], ["Al", 3.98, -17.94, -0.01], ["Al", -5.93, -11.87, 4.27], ["Al", 3.97, -17.83, 4.24], ["Al", -7.84, -11.77, 6.3], ["Al", 3.95, -19.8, 10.66], ["Al", -3.93, -13.84, 8.44], ["Al", -5.95, -11.83, 8.41], ["Al", -3.98, -13.88, 12.75], ["Al", -5.97, -11.88, 12.72], ["Al", 1.94, -1.76, 14.9], ["Al", 1.86, -1.85, 2.13], ["Zr", 0.01, -15.88, 1.99], ["Zr", 0.02, -15.86, 15.01], ["Zr", 1.97, -17.81, 10.48], ["Zr", 1.97, -17.84, 6.45], ["Zr", 4.0, -15.85, 2.03], ["Zr", 4.01, -15.82, 14.97], ["Zr", -3.93, -11.89, 2.06], ["Zr", -1.99, -13.84, 10.52], ["Zr", 0.0, -11.89, 2.02], ["Zr", 0.04, -11.87, 14.97], ["Zr", 2.01, -13.9, 10.5], ["Zr", 3.92, -11.87, 14.9], ["Zr", 5.94, -13.84, 10.49], ["Zr", 5.97, -13.84, 6.45], ["Zr", -5.96, -9.92, 10.48], ["Zr", -4.01, -7.97, 2.02], ["Zr", -4.05, -7.94, 14.98], ["Zr", -1.96, -9.92, 10.52], ["Zr", -1.96, -9.91, 6.49], ["Zr", -0.05, -7.9, 1.98], ["Zr", 1.97, -9.91, 6.43], ["Zr", 4.03, -7.95, 14.94], ["Zr", 5.95, -9.92, 10.46], ["Zr", 5.93, -9.93, 6.42], ["Zr", 7.92, -7.94, 2.01], ["Zr", 7.91, -7.92, 14.97], ["Zr", 9.92, -9.89, 10.5], ["Zr", 9.96, -9.88, 6.45], ["Zr", -1.97, -5.97, 10.51], ["Zr", -2.0, -5.97, 6.49], ["Zr", 0.03, -3.99, 2.01], ["Zr", 0.04, -3.97, 14.95], ["Zr", 2.01, -5.94, 10.48], ["Zr", 2.01, -5.93, 6.47], ["Zr", 3.92, -3.94, 1.99], ["Zr", 3.94, -3.92, 14.98], ["Zr", 5.96, -5.93, 10.47], ["Zr", 5.95, -5.93, 6.47], ["Zr", 1.99, -1.95, 10.51], ["Zr", 1.97, -1.97, 6.48]]}, "run_times": ["relaxations with the learned potential PET-MAD, and not DFT, 4 runs (196 to 208 atoms): 30 to 41 s each on 4 vCPUs (AMD EPYC, Intel Xeon).", "PBEsol relaxation, in VASP, 4 runs (196 to 208 atoms): 794 to 1,706 s each on 32 vCPUs (AMD EPYC, Intel Xeon).", "r²SCAN single point with optical matrix elements, in VASP, 6 runs (196 to 208 atoms): 1,533 to 2,415 s each on 32 vCPUs (AMD EPYC).", "PBEsol single point with optical matrix elements, in VASP, 6 runs (196 to 208 atoms): 833 to 1,251 s each on 32 vCPUs (AMD EPYC, Intel Xeon).", "LDA single point with optical matrix elements, in VASP, 6 runs (196 to 208 atoms): 960 to 1,473 s each on 32 vCPUs (AMD EPYC, Intel Xeon)."]}